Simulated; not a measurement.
{"step": "Al(acac)(CH3)* → Al(acac)* + CH3*", "abbreviations": {"acac": "acetylacetonate, C5H7O2"}, "face": "RhAl(110)", "about": "Part of a network of reactions for the thermal atomic layer deposition of RhAl on itself. The slab was cut from the crystal at rev-vdW-DF2's lattice (a = 2.990 Å), and is 6.4 Å thick, with its lowest 50% of atoms held and Al and Rh outermost. In rev-vdW-DF2 it had the lowest surface energy of 8 endings of 5 low-index faces that aren't polar, each in its smallest cell, at chemical potentials midway between those of the film's equilibria with its two neighbouring solids. In rev-vdW-DF2's tests of this slab with Cl, CO and an adatom, a finer k-mesh than the energies' moved an energy of adsorption by up to 0.04 eV (2.3%), a wider cell (where the site was the same) by 0.009 eV (0.5%), and more held layers by 0.06 eV (3.7%), where the percentages are of those energies' mean size.", "method": "Plane-wave PAW DFT in our DFT code. rev-vdW-DF2 made the structures and vibrations, from starts that learned potentials proposed, and r²SCAN+rVV10, optB88-vdW and RPBE are single points on those structures. optB88-vdW is close kin to rev-vdW-DF2, so their agreement shows little, and RPBE has no dispersion, so it binds large fragments too weakly. A star marks what is adsorbed. Each fragment is alone in its cell on a clean face, where a film that grows is crowded and rough. Energies are electronic, with no zero-point energy unless they say so. The slab is Al32Rh32, with its lowest 32 atoms held, in a cell of 1.01 nm² by 27.5 Å, with a dipole correction. Its k-mesh is 2×2 shifted for structures and 3×3 for energies, which are extrapolated from a Gaussian smearing of 0.2 eV. Each energy had a search for lower electronic states. rev-vdW-DF2's also tested for a magnet, and the other methods have spin only where it found one. Wavenumbers are with the slab held still, so by the reduced mass the stretch of a bond to one of its atoms is too low, by up to about half where that atom is much the lighter. Reactants and products are each at their lowest found, and apart, from runs that aren't among those timed here. Atoms count as bonded within 1.22 times the sum of their covalent radii plus 0.1 Å, and hollows of different stacking aren't told apart.", "search": "The learned potential PET-MAD began 18 scans and 40 guesses with the bonds half made, and refined the lowest, which it also tried at 24 other places. Another learned potential climbed from 32 copies of the lowest tops. DFT tried 3 of the lowest paths, and a lower one may exist. Moves between sites and conformers are taken to be faster than the step. One calculator jumped between all these structures, which is the likely cause of any warning on its trajectory's energy.", "known_errors": ["Against 15 barriers of small molecules on Ru, Rh, Ir and NiAl, derived from measurements (three are those of functionals that match molecular beams, one of them RPBE), the mean absolute error was 0.41 eV (46% of the mean size) in rev-vdW-DF2, 0.50 (55%) in r²SCAN+rVV10, 0.35 (39%) in optB88-vdW and 0.16 (18%) in RPBE. On average rev-vdW-DF2 put the 7 from the gas 0.56 eV (77%) too low, the 5 splittings on the surface 0.29 eV (31%) too low and the 3 recombinations 0.28 eV (22%) too high. In rev-vdW-DF2, 29 differences between them of over 0.2 eV (0.87 on average) were 58% off, and 86% had the right sign. So rev-vdW-DF2 missed our pass mark (0.2 eV and 25%, with differences under 50% off and 85% right in sign). RPBE met it. Trends between faces are barely tested. No measured case had a halogen, a precursor or a large ligand, or was on Mo or a silicide.", "In all 26 whole reactions that were checked against tabulated enthalpies (of metal halides, carbonyls and RuO₄), all four methods put the way from the gaseous precursor to the film too far uphill, by a mean 1.6 to 1.9 eV a molecule (47% to 57% of the mean size). Their spread doesn't show this error, and how it's shared among the steps is unknown.", "A random 162 steps were searched again on PET-MAD alone, about three times as hard and from another seed. In rev-vdW-DF2 its top was over 0.1 eV lower (about 14% of a typical barrier) in 24, and that much higher in 11. Only 10 of the lower ones were converged saddles that lead to the products, and those were at most 0.5 eV lower.", "As a test of the program alone, VASP made r²SCAN+rVV10 single points on the same structures for 1099 steps of smaller fragments without spin. Its barriers differed from our DFT code's by a mean 0.004 eV (0.6% of their mean size), and by at most 0.03."], "outcome": "The top is a saddle that was converged on DFT's forces, with a negative curvature along its mode. DFT relaxations from its two sides gave the structures before and after it. Those could stop at 0.05 eV/Å, so either may be a shelf and no true minimum.", "reaction_energy_eV": {"rev-vdW-DF2": 0.3, "r²SCAN+rVV10": 0.24, "optB88-vdW": 0.35, "RPBE": -0.59, "range": "0.94 eV, 254% of their mean size (0.11 eV without RPBE)", "signs": "differ, but only by RPBE's"}, "in_rev-vdW-DF2": {"apart": {"Al(acac)(CH3)*": "Al to 2 Al and 1 Rh; C to 1 Rh (×3); O to 1 Al (×2)", "Al(acac)*": "Al to 2 Al and 2 Rh", "CH3*": "C to 1 Al and 2 Rh"}, "along_the_path": {"before": {"eV_against_the_top_on_the_structures_mesh": -0.87, "parting_Al1–C2_Å": 1.97, "bonded": "Al to 1 Al and 1 Rh; O to 1 Al"}, "top": {"eV_against_the_top_on_the_structures_mesh": 0.0, "parting_Al1–C2_Å": 2.62, "bonded": "Al to 2 Al and 2 Rh; C to 1 Al"}, "after": {"eV_against_the_top_on_the_structures_mesh": -0.67, "parting_Al1–C2_Å": 3.79, "bonded": "Al to 2 Al and 2 Rh; C to 1 Al and 2 Rh"}}, "at_the_top": {"bonds_to_the_slab_Å": {"Al1–Rh(s)": [2.37, 2.9], "Al1–Al(s)": [2.71, 3.16], "C2–Al(s)": [2.13]}, "own_bonds_Å": {"C6–C10": 1.49, "Al1–O11": 1.83, "C10–O11": 1.3, "C10–C12": 1.4, "C12–C14": 1.4, "C14–C15": 1.5, "Al1–O19": 1.84, "C14–O19": 1.29}, "bader_charge_e": 0.39, "bader_charges_e": {"Al1": 2.06, "C2": -0.71, "C6": 0.02, "C10": 0.73, "O11": -1.31, "C12": -0.04, "C14": 0.74, "C15": 0.02, "O19": -1.3}, "work_function_eV": {"clean": 5.05, "with_it": 3.16}, "d_band_centre_of_the_bonded_atoms_when_clean_eV": -1.61, "largest_move_of_a_slab_atom_Å": 0.16, "wavenumbers_cm-1": "150i 28 35 43 51 98 105 120 129 136 160 171 241 261 272 342 362 394 413 507 527 537 594 606 645 683 784 937 937 1003 1008 1016 1018 1162 1170 1285 1341 1347 1350 1368 1373 1413 1417 1424 1432 1507 1525 2757 2885 2940 2950 2993 2995 3005 3053 3054 3120", "structure_Å": "Al1 0.00 0.00 1.98; C2 -2.48 0.84 2.17; H3 -3.58 0.80 2.05; H4 -2.26 1.80 2.67; H5 -2.30 0.01 2.89; C6 -0.64 -3.02 4.72; H7 -1.49 -3.43 4.15; H8 -0.86 -3.07 5.79; H9 0.22 -3.66 4.48; C10 -0.36 -1.63 4.25; O11 -0.09 -1.53 2.98; C12 -0.39 -0.53 5.11; H13 -0.62 -0.69 6.16; C14 -0.07 0.77 4.69; C15 -0.01 1.91 5.65; H16 0.98 2.40 5.58; H17 -0.75 2.67 5.36; H18 -0.20 1.60 6.69; O19 0.20 1.07 3.46; Al(s) -1.84 0.75 0.15; Al(s) 1.69 -1.75 -0.03; Rh(s) -0.92 -1.72 -0.17; Rh(s) 0.79 0.67 -0.15"}}, "run_times": ["a search for a fragment's poses with the learned potential PET-MAD (83 atoms): 327 s on 16 vCPUs (AMD EPYC).", "a search for a step's saddles with the learned potential PET-MAD (83 atoms): 1,667 s on 16 vCPUs (AMD EPYC).", "rev-vdW-DF2 search for a saddle and its ends in our DFT code, with the learned potential PET-MAD choosing the steps, 2 runs (83 atoms): 505 to 2,827 s each on 16 vCPUs (AMD EPYC).", "rev-vdW-DF2 relaxation of a slab in our DFT code (64 atoms): 21 s on 16 vCPUs (AMD EPYC).", "rev-vdW-DF2 single point on a slab in our DFT code, with a search for lower electronic states, 3 runs (64 to 83 atoms): 18 to 220 s each on 16 vCPUs (AMD EPYC, Intel Xeon).", "r²SCAN+rVV10 single point on a slab in our DFT code, with a search for lower electronic states, 2 runs (64 to 83 atoms): 151 to 211 s each on 16 vCPUs (Intel Xeon).", "optB88-vdW single point on a slab in our DFT code, with a search for lower electronic states, 2 runs (64 to 83 atoms): 44 to 48 s each on 16 vCPUs (AMD EPYC, Intel Xeon).", "RPBE single point on a slab in our DFT code, with a search for lower electronic states, 2 runs (64 to 83 atoms): 25 to 40 s each on 16 vCPUs (AMD EPYC).", "searches for saddles and their ends with a learned potential, and not DFT (83 atoms): 26 s on one shared H100.", "rev-vdW-DF2 force constants of an adsorbate by finite differences in our DFT code, 4 runs (83 atoms): 264 to 1,208 s each on 16 vCPUs (AMD EPYC, Intel Xeon)."]}